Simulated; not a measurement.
{"formula": "Ba4NiRh2Zn", "space_group": "P-6m2", "property": "Bader charges", "method": {"name": "r²SCAN+rVV10, with Bader's analysis of the density", "program": "our DFT code", "known_error": "In our tests on over 100 crystals, our DFT code's and VASP's mean charges of an element differed by 0.01 e in the median, and by about 0.3 e at most, in perchlorates, where our DFT code's match a calculation with all the electrons."}, "notes": ["Sites are numbered by element in the order of the structure's list, and are given only where an element's atoms differ by 0.05 e or more.", "A Bader charge is not an oxidation state: in a salt it's usually smaller, and in an alloy it also counts how the atoms share the space.", "Our own script averages the atoms' charges, and gives any maximum of the density on a bond between two like atoms of a non-metal or metalloid to those atoms.", "Electrons between the atoms, as in an electride, count as an atom's unless the density has a maximum there."], "caution": "The crystal's structure or ground state is in some doubt; see the notes after the results.", "values": {"mean_charges_e": {"Ba": 0.81, "Ni": -0.55, "Rh": -1.21, "Zn": -0.24}, "charges_of_unlike_sites_e": {"Ba1": 0.73, "Ba2": 0.88, "Rh1": -1.11, "Rh2": -1.32}, "mean_basin_volumes_Å3": {"Ba": 45.0, "Ni": 20.1, "Rh": 28.2, "Zn": 19.8}}, "structure": {"cell": {"a": 4.343, "c": 16.906}, "sites": [["Ba", "2g", 0, 0, 0.3736], ["Ba", "2h", "1/3", "2/3", 0.1189], ["Ni", "1a", 0, 0, 0], ["Rh", "1e", "2/3", "1/3", 0], ["Rh", "1f", "2/3", "1/3", 0.5], ["Zn", "1d", "1/3", "2/3", 0.5]], "relaxed_in": "r²SCAN+rVV10", "starting_structure": "a calculated one from the Open Quantum Materials Database"}, "ground_state": {"method": "r²SCAN+rVV10", "program": "our DFT code", "energy_above_hull_meV_per_atom": 12, "magnetic_order": "antiferromagnetic"}, "notes_on_the_results": {"notes": ["The remaining notes are on the crystal's structure and ground state.", "DFT often gives a metal weak moments that the real one lacks, so this one's may not be real."]}, "run_times": {"this_property": ["Our DFT code, r²SCAN+rVV10 single point with Bader charges (16 atoms, 288 k-points, spin-polarised): 2.9 min on 16 vCPUs (AMD EPYC)."]}}